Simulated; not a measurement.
{"formula": "Mg4CdS5", "space_group": "I-4m2", "property": "point defect", "of": {"defect": "N on S's site", "site": ["S", "4f", 0, 0.5, 0.6518]}, "method": {"name": "r²SCAN supercell at one k-point, searched from several starting structures in PBEsol, corrected for its size, and set against HSE06's band edges", "program": "VASP 6.6.1, with our DFT code for the band edges and the permittivity, and pydefect 0.10.1 for the correction", "known_error": "Twenty-four acceptors' levels were 0.26 eV from measured ones on average, and mostly too deep; formation energies were 0.5 eV off for Schottky and Frenkel pairs, nearly all in halides, and a like calculation of neutral oxygen vacancies was 0.8 eV off."}, "notes": ["N₂ is taken as no richer than at 1000 K and 1 bar, and all else is at 0 K.", "The remaining notes are on the crystal's structure and ground state.", "The gap in r²SCAN is typically 20 to 30% too narrow, by our tests."], "caution": "Some of these results are doubtful; see the notes after them.", "structure": {"cell": {"a": 4.037, "c": 28.479}, "sites": [["Mg", "4e", 0, 0, 0.2009], ["Mg", "4e", 0, 0, 0.3974], ["Cd", "2a", 0, 0, 0], ["S", "2c", 0, 0.5, 0.25], ["S", "4f", 0, 0.5, 0.054], ["S", "4f", 0, 0.5, 0.6518]], "relaxed_in": "r²SCAN", "starting_structure": "a calculated one, made by putting other elements into a structure from the Materials Project or the Crystallography Open Database and relaxing it with the learned potential PET-OMat"}, "values": {"host_band_gap_eV": 3.74, "stable_charges": [3, 2, 0, -1], "further_charges_may_be_stable": true, "transition_levels": [{"charges": "+3/+2", "above_valence_band_eV": 0.12, "below_conduction_band_eV": 3.62}, {"charges": "+2/0", "above_valence_band_eV": 0.51, "below_conduction_band_eV": 3.23}, {"charges": "0/-1", "above_valence_band_eV": 1.07, "below_conduction_band_eV": 2.66}], "formation_energy_with_fermi_level_at_valence_band_top_eV": {"+3": 2.14, "+2": 2.26, "+1": 2.79, "0": 3.28, "-1": 4.36}, "formation_energy_with_fermi_level_in_mid_gap_eV": 2.49, "growth_for_these_energies": {"favours_the_defect": "most", "chemical_potentials_from_elements_at_0_K_eV": {"N": -1.03, "S": -1.62}, "in_equilibrium_with": ["the phases into which the crystal would decompose, in its place", "elemental Cd", "N₂ gas at 1000 K and 1 bar", "solid CdS from the Materials Project"]}, "unpaired_electrons": {"+3": 0, "+2": 1, "0": 1, "-1": 0}, "capture_of_a_carrier": {"charge_before": 0, "captures": "electron", "zero_phonon_line_eV": 2.66, "relaxation_energy_eV": 0.79, "mean_phonon_energy_meV": 41, "huang_rhys_factor": 19.1, "classical_barrier_to_nonradiative_capture_eV": 1.1, "emission_peak_if_radiative_eV": 1.87, "emission_width_at_300_K_eV": 0.52}}, "ground_state": {"method": "r²SCAN", "program": "our DFT code", "energy_above_hull_meV_per_atom": 27, "magnetic_order": "none"}, "notes_on_the_results": {"notes": ["Charges from +3 to −1 were calculated, in a supercell of 90 atoms whose images lie 12.1 Å apart. There, at one mean-value k-point, away from Γ, VASP relaxed 25 defect structures with PBEsol, and then, with r²SCAN, the best at each charge that the defect held. A relaxation stops, often at its first step in the second functional, once it is predicted to gain under 4 meV more in the first or 8 meV in the second, and that gain is counted. One that runs out of steps may have up to 50 meV left. The size correction (after Kumagai and Oba) uses a static permittivity of 6.7 to 6.8 by axis. Of three sites it is on the one that is lowest at a charge of −1, by 0.02 and 0.17 eV in PBEsol. Its other charges were started only there, and on another site its levels may differ.", "Aligned by the mean electrostatic potential, HSE06's valence-band top lies 0.43 eV below r²SCAN's, and its conduction-band bottom 0.06 eV above r²SCAN's, whose gap is 3.25 eV with the supercell's settings. Unless it is said below, a deep level stays put while those edges move, so its depth changes by that edge's shift.", "The level (+2/0) takes more than one electron at once, but there the charge +1 lies 0.02 eV higher, so near that a negative U isn't shown.", "At a charge of −1, it has 4 Mg at 2.02 Å, where S had 4 Mg at 2.46 Å. At a charge of 0, with one unpaired electron and 83% of the atoms' spin on one N, it has 4 Mg at 2.16 Å, where S had 4 Mg at 2.46 Å. At a charge of +2, with one unpaired electron and 85% of the atoms' spin on one N and one S, it has 1 S at 1.68 Å and 3 Mg at 2.19 to 2.25 Å, where S had 4 Mg at 2.46 Å (of which 1 Mg is now 4.24 Å away), and lies 1.1 Å off the site, and one S atom has moved 1.3 Å towards the defect's site. At a charge of +3, it has 1 S at 1.69 Å and 3 Mg at 2.09 to 2.16 Å, where S had 4 Mg at 2.46 Å (of which 1 Mg is now 4.13 Å away), and lies 1.0 Å off the site, and one S atom has moved 1.8 Å towards the defect's site, and two S have formed a bond of 2.14 Å.", "These energies put the crystal 27 meV per atom above its competing phases of other formulas, which is within the functional's error, so it is taken as level with them, which narrows the chemical potentials' range or fixes them.", "At a charge of 0 the defect can capture an electron from the conduction-band bottom, which frees 2.66 eV. The atoms then move, by 2.3 amu^½ Å in mass-weighted distance, and give 0.79 eV to phonons, so the emission peaks at 1.87 eV. Of that relaxation, 0.15 eV is the correction for the cell's size, mostly for the ions' polarisation beyond it. The motion and its forces are only those within the cell. By the forces that set off that motion, the phonons' mean energy is 41 meV, and so the Huang–Rhys factor is 19. That makes the band 0.43 eV wide at half its height in the cold, and 0.52 eV at 300 K. The two states' parabolas cross 1.1 eV up, which is the classical barrier to capture without light. Any error in HSE06's gap passes into these energies. Stiff modes rule the phonons' mean energy, so the Huang–Rhys factor is a lower bound. In our tests in GaN, this method's emission peaks were 0.15 to 0.9 eV too low.", "That near the valence-band top, and at so high a charge, (+3/+2) may not lie in the gap at all, given the error of the correction for the cell's size.", "The level (+3/+2) lies inside r²SCAN's own valence band, and would leave the gap if it moved with that edge to HSE06's. Only the nearest neighbours are listed, so longer bonds may be left out. HSE06 often makes so wide a gap too narrow, by a few tenths of an eV or, in the widest, by over 2 eV, so levels may lie further from one edge or both than is given, and one just inside the true gap may be missed. The edges' error also passes into the formation energies of charged states, and of those with a shallow or localised carrier.", "The remaining notes are on the crystal's structure and ground state.", "Another structure of this formula, one from Alexandria in space group P3m1, lies 6 meV per atom below the crystal."]}, "run_times": {"this_property": ["Our DFT code, r²SCAN single point (10 atoms, 49 k-points): 7 s on 4 vCPUs (AMD EPYC).", "Our DFT code, HSE06 single point (10 atoms, 25 k-points): 17 s on 16 vCPUs (AMD EPYC).", "Our DFT code, r²SCAN single point with band energies (10 atoms, 81 k-points, bands at 4 k-points): 8 s on 4 vCPUs (AMD EPYC).", "Our DFT code, r²SCAN DFPT Γ-point phonons, permittivity and Born charges with their ground state (10 atoms, 49 k-points, further k-points of its own for the field's response): 24 s on 16 vCPUs (AMD EPYC).", "pydefect, finite-size charge corrections, 28 runs: 2 to 4 s each on 4 vCPUs, summing to 78 s.", "Its runs, timed or not, include those on the perfect crystal, and any on an element, but not those behind its hull of competing phases."]}}